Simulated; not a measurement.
{"formula": "AuBiAs", "space_group": "P3m1", "property": "electric field gradients and quadrupole couplings", "method": {"name": "r²SCAN", "program": "dft", "known_error": "These runs use's own PAW data, which differ from the ground state's."}, "notes": ["Spin–orbit coupling is left out, which can move the gradients at and beside Au and Bi. In our tests it moved some heavy elements' by next to nothing, and Bi's in Bi₂Se₃ by over half."], "caution": "Some of these results are doubtful; see the notes after them.", "values": {"sites": {"Au": {"Vzz_1e21_V_per_m2": 8.24, "asymmetry": 0.0, "isotope": "197Au", "quadrupole_coupling_size_MHz": 109, "highest_NQR_line_MHz": 54.5}, "Bi": {"Vzz_1e21_V_per_m2": 10.1, "asymmetry": 0.0, "Vzz_axis": "along c", "isotope": "209Bi", "quadrupole_coupling_size_MHz": 103, "highest_NQR_line_MHz": 17.1}, "As": {"Vzz_1e21_V_per_m2": 2.64, "asymmetry": 0.0, "isotope": "75As", "quadrupole_coupling_size_MHz": 19.9, "highest_NQR_line_MHz": 9.94}}}, "structure": {"cell": {"a": 4.092, "c": 4.873}, "sites": [["Au", "1a", 0, 0, 0], ["Bi", "1b", "1/3", "2/3", 0.3413], ["As", "1c", "2/3", "1/3", 0.7572]], "relaxed_in": "r²SCAN", "starting_structure": "a calculated one from the Alexandria database"}, "ground_state": {"method": "r²SCAN", "program": "dft", "energy_above_hull_meV_per_atom": 84, "magnetic_order": "none"}, "notes_on_the_results": {"notes": ["The gradients are for atoms at rest. Vzz is the tensor's principal value of largest size. A coupling is the size of eQVzz/h, for the isotope's tabulated quadrupole moment Q (Stone, IAEA, INDC(NDS)-0833, 2021, and for Bi arXiv:2503.19488).", "By Löwdin's projections in the DFT code, Bi's p orbital along the axis of Vzz holds 0.93 electrons, and the two across it 1.00 each on average. These counts move charge from anions to cations, so they compare only between sites with like neighbours, and to about 0.03 electron. In our tests an imbalance of under 0.2 electron followed the gradient poorly.", "The gradient at Au is less sure than the known error says. Those of linear gold(I) were 11 to 38% too small, and those of square-planar gold(III) up to 1.9 mm/s off, most of all where the measured one is near zero.", "At Au and As, a coarser mesh of k-points may change the gradient by up to a quarter, or by 0.04 × 10²¹ V/m² where it is small."]}, "run_times": {"this_property": ["r²SCAN single point with electric field gradients (3 atoms, 16,767 k-points): 4.7 min on 4 vCPUs (Intel Xeon).", "r²SCAN single point with electric field gradients on a coarser k-mesh as a check (3 atoms, 6,174 k-points): 71 s on 4 vCPUs (Intel Xeon).", "r²SCAN single point (3 atoms, 3,584 k-points): 27 s on 4 vCPUs (AMD EPYC).", "Together these used 25 vCPU-minutes."]}}